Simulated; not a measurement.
{"formula": "K4I2O9", "space_group": "P6_3/mmc", "property": "lattice thermal conductivity", "of": {"temperature_K": 300}, "method": {"name": "harmonic phonons by finite displacements in r²SCAN", "program": "Our DFT code for the forces and phonopy 4.13 for the interpolation, with our own scripts for the force constants and sums", "known_error": "In our tests of r²SCAN, 11 of 136 crystals with a measured structure had an imaginary mode, and in 7 crystals whose lowest mode was at 20i to 73i cm⁻¹, VASP's lay within 9 cm⁻¹ of it."}, "notes": ["The values leave out spin–orbit coupling.", "The remaining notes are on the crystal's structure and ground state.", "The gap in r²SCAN is typically 20 to 30% too narrow, by our tests."], "caution": "Some of these results are doubtful; see the notes after them.", "structure": {"cell": {"a": 6.102, "c": 15.942}, "sites": [["K", "2a", 0, 0, 0], ["K", "2b", 0, 0, 0.25], ["K", "4f", "1/3", "2/3", 0.1104], ["I", "4f", "1/3", "2/3", 0.6595], ["O", "6h", 0.5315, 0.063, 0.25], ["O", "12k", 0.1828, 0.3656, 0.6066]], "relaxed_in": "r²SCAN", "starting_structure": "a measured one from the Crystallography Open Database"}, "values": {"conductivity_W_per_m_K": null}, "ground_state": {"method": "r²SCAN", "program": "our DFT code", "energy_above_hull_meV_per_atom": 0, "magnetic_order": "none"}, "notes_on_the_results": {"notes": ["No conductivity was calculated, since the Boltzmann equation needs every phonon to be real.", "There are imaginary modes at 4 of the 4 wavevectors that were calculated. The lowest calculated mode is 57i cm⁻¹ at Γ. It has 100% of its kinetic energy on O, and moves the atoms mostly perpendicular to c. O moves furthest. So the crystal would distort at 0 K, unless zero-point motion prevents it. Heat can make such a structure stable, which harmonic phonons can't show."]}, "run_times": {"this_property": ["Our DFT code, r²SCAN single point (30 atoms, 72 k-points): 35 s on 4 vCPUs (AMD EPYC).", "Our DFT code, r²SCAN single point, 49 runs: from 21 s (30 atoms, 72 k-points) to 56 s (60 atoms, 36 k-points) on 16 vCPUs, summing to 34 min.", "Our DFT code, r²SCAN DFPT permittivity and Born charges with their ground state (30 atoms, 50 k-points, further k-points of its own for the field's response): 28 s on 16 vCPUs (AMD EPYC).", "phonopy, phonon spectrum and thermal properties from given force constants (30 atoms): 4 s on 4 vCPUs (AMD EPYC).", "phonopy, phonon density of states from given force constants (30 atoms): 2 s on 4 vCPUs (AMD EPYC).", "Together these used 9.4 vCPU-hours."]}}